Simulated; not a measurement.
{"formula": "HgIn4I2Cl2", "space_group": "C2/m", "property": "spin–orbit splittings at the band edges", "method": {"name": "r²SCAN with spin–orbit coupling", "program": "dft", "known_error": "In our tests on 11 semiconductors with no atom heavier than tellurium, r²SCAN's split-off energies were typically 5% under the measured ones (in Carrier and Wei, arXiv:cond-mat/0403409), while its gaps are usually too narrow, and its spin splittings have had only one test against measurement (Sakano et al., arXiv:1205.3005)."}, "notes": ["The bands, and so the gap, were made self-consistent with spin–orbit coupling, with no atom moved.", "The crystal has an inversion, which with time reversal keeps every level twofold, so no band's spins are split.", "Coordinates of k are in the reciprocal axes of the conventional cell."], "caution": "Some of these results are doubtful; see the notes after them.", "values": {"r²SCAN_gap_without_the_coupling_eV": 0.17, "r²SCAN_gap_with_the_coupling_eV": 0.09, "valence_top_at": "zone-boundary point k = (1, 0, −0.5)", "conduction_bottom_at": "near k = (0, 0.43, 0)", "valence_spin_splitting_meV": 0, "valence_spin_splitting_coefficient_α_eV_Å": 0, "conduction_spin_splitting_meV": 0, "conduction_spin_splitting_coefficient_α_eV_Å": 0}, "structure": {"cell": {"a": 20.671, "b": 4.631, "c": 6.397, "beta": 106.07}, "sites": [["Hg", "2a", 0, 0, 0], ["In", "4i", 0.2565, 0, 0.3045], ["In", "4i", 0.4525, 0, 0.2411], ["I", "4i", 0.1116, 0, 0.5326], ["Cl", "4i", 0.3211, 0, 0.9516]], "relaxed_in": "r²SCAN+rVV10", "starting_structure": "a calculated one from the Alexandria database"}, "ground_state": {"method": "r²SCAN+rVV10", "program": "dft", "energy_above_hull_meV_per_atom": 43, "magnetic_order": "none"}, "notes_on_the_results": {"notes": ["In so narrow a gap the coupling may have inverted the bands, which this calculation doesn't check.", "Without the coupling, neither edge is a threefold level that lies clear of the other bands, so no split-off energy is given.", "The remaining notes are on the crystal's structure and ground state.", "In r²SCAN+rVV10, a gap as narrow as this crystal's is often half the real one, or less."]}, "run_times": {"this_property": ["r²SCAN single point, 2 runs (9 atoms): 9 s (36 k-points) and 18 s (128 k-points) on 4 vCPUs (Intel Xeon).", "r²SCAN single point with band energies (9 atoms, 80 k-points, bands at 148 k-points): 21 s on 16 vCPUs (Intel Xeon).", "r²SCAN single point with band energies, 2 runs (9 atoms, 80 k-points): 14 s (bands at 10 k-points) and 20 s (bands at 41 k-points) on 4 vCPUs (Intel Xeon).", "r²SCAN+SOC single point with band energies (9 atoms, 64 k-points, with a search for the band edges over many further k-points): 30 s on 16 vCPUs (Intel Xeon).", "Together these used 18 vCPU-minutes."]}}